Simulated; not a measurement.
{"formula": "ZrGe2O6", "space_group": "P-31m", "property": "Bader charges", "method": {"name": "r²SCAN, with Bader's analysis of the density", "program": "our DFT code", "known_error": "In our tests on over 100 crystals, our DFT code's and VASP's mean charges of an element differed by 0.01 e in the median, and by about 0.3 e at most, in perchlorates, where our DFT code's match a calculation with all the electrons."}, "notes": ["A Bader charge is not an oxidation state: in a salt it's usually smaller, and in an alloy it also counts how the atoms share the space.", "Our own script averages the atoms' charges, and gives any maximum of the density on a bond between two like atoms of a non-metal or metalloid to those atoms.", "The remaining notes are on the crystal's structure and ground state.", "The gap in r²SCAN is typically 20 to 30% too narrow, by our tests."], "values": {"mean_charges_e": {"Zr": 2.78, "Ge": 2.56, "O": -1.32}, "mean_basin_volumes_Å3": {"Zr": 10.3, "Ge": 5.9, "O": 12.0}}, "structure": {"cell": {"a": 4.871, "c": 4.579}, "sites": [["Zr", "1a", 0, 0, 0], ["Ge", "2d", "1/3", "2/3", 0.5], ["O", "6k", 0.3528, 0, 0.2736]], "relaxed_in": "r²SCAN", "starting_structure": "a calculated one, made by putting other elements into a structure from the Materials Project or the Crystallography Open Database and relaxing it with the learned potential PET-OMat"}, "ground_state": {"method": "r²SCAN", "program": "our DFT code", "energy_above_hull_meV_per_atom": 35, "magnetic_order": "none"}, "run_times": {"this_property": ["Our DFT code, r²SCAN single point with Bader charges (9 atoms, 8×8×8 k-mesh): 9 s on 4 vCPUs (AMD EPYC)."]}}